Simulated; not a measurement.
{"formula": "SrBi2Nb2O9", "space_group": "Cmc2_1", "property": "relaxed structure and ground state", "method": {"name": "vdW-DF-cx", "program": "VASP 6.6.1", "in_general": "The crystal is relaxed with density functional theory in VASP, a plane-wave PAW code, using vdW-DF-cx, a nonlocal van der Waals functional, with spin. DFT starts from a learned potential's guess (PET-MAD or PET-OMat) where that lies near the starting structure, and from the starting structure too where the guess goes far. A few collinear magnetic orders are tried wherever a moment survives, and the relaxation keeps the starting symmetry unless such an order lowers it. All this is at 0 K, for perfectly ordered crystals, without zero-point energy, spin–orbit coupling or a Hubbard U. VASP gives the energies, forces and stresses, and our own optimiser moves the atoms and the cell, with the stress corrected for the finite cutoff.", "caveats": ["Spin–orbit coupling, which is left out, may narrow this gap. In our tests on 266 insulators with bismuth, pooled over methods from PBE and r²SCAN to hybrids and G₀W₀, it took 0.45 eV off the gap in the median, and up to 1.7."]}, "structure": {"cell": {"a": 24.747, "b": 5.548, "c": 5.544}, "sites": [["Sr", "4a", 0, 0.2482, 0], ["Bi", "8b", 0.1994, 0.2221, 0.0506], ["Nb", "8b", 0.0846, 0.2513, 0.4912], ["O", "4a", 0, 0.2992, 0.4631], ["O", "8b", 0.0683, 0.0242, 0.7424], ["O", "8b", 0.0864, 0.4644, 0.1866], ["O", "8b", 0.1587, 0.1838, 0.4645], ["O", "8b", 0.2482, 0.4901, 0.2731]], "relaxed_in": "vdW-DF-cx", "starting_structure": "a calculated one from the Materials Project", "before_relaxation": {"space_group": "Cmc2_1", "cell": {"a": 25.405, "b": 5.648, "c": 5.688}, "sites": [["Sr", "4a", 0, 0.2484, 0], ["Bi", "8b", 0.2003, 0.2138, 0.0822], ["Nb", "8b", 0.0827, 0.2513, 0.4919], ["O", "4a", 0, 0.3065, 0.4506], ["O", "8b", 0.0653, 0.0242, 0.7326], ["O", "8b", 0.0863, 0.471, 0.1856], ["O", "8b", 0.1551, 0.1689, 0.4544], ["O", "8b", 0.2493, 0.4784, 0.291]]}}, "values": {"volume_Å3_per_atom": 13.59, "density_g_per_cm3": 7.29, "formation_energy_eV_per_atom": -2.413, "band_gap_eV": 2.38, "least_direct_gap_eV": 2.38, "magnetic_order": "none"}, "notes_on_the_results": {"notes": ["Relaxed SrBi₂Nb₂O₉: space group Cmc2_1, 28 atoms in the primitive cell, 13.59 Å³ per atom, 7.29 g/cm³", "Neighbours: Sr has 10 O (8 at 2.52 to 2.66 and 2 at 2.99 to 3.04 Å) [2 more O at 3.18 Å]. Bi has 6 O at 2.21 to 2.52 Å. Nb has 6 O at 1.88 to 2.12 Å [NbO₆ octahedron, uneven bonds, angles 82 to 101°]. O1 has 2 Nb at 2.12 Å (163° apart) and 4 Sr (2 at 2.52 to 2.58 and 2 at 2.99 to 3.04 Å). O2 has 2 Nb at 1.92 and 2.10 Å (156° apart) and 2 Sr at 2.54 and 2.64 Å. O3 has 2 Nb at 1.91 and 2.06 Å (159° apart) and 1 Sr at 2.66 Å. O4 has 1 Nb at 1.88 Å and 2 Bi at 2.51 and 2.52 Å. O5 has 4 Bi at 2.21 to 2.52 Å. The shortest Sr–Nb distance is 3.44 Å, Bi–Bi 3.71 Å, Bi–Nb 3.75 Å, Sr–Sr 3.91 Å and Nb–Nb 3.91 Å.", "Formation energy: −2.413 eV per atom, from fcc Sr (space group Fm-3m), rhombohedral Bi (space group R-3m), bcc Nb (space group Im-3m) and O₂ molecules.", "Magnetism: no moments survive from a start with parallel spins.", "Band gap (vdW-DF-cx): 2.38 eV, direct, at the zone-boundary point k = (1, 0, 0). The conduction bands are as low at Γ, to within 0.01 eV. Spin–orbit coupling, which is left out, may narrow this gap. In our tests on 266 insulators with bismuth, pooled over methods from PBE and r²SCAN to hybrids and G₀W₀, it took 0.45 eV off the gap in the median, and up to 1.7. Here k is in the reciprocal axes of the conventional cell."]}, "run_times": {"this_calculation": ["The learned potential PET-MAD, first guess at the structure, which DFT may not use (28 atoms): 14 s on 4 vCPUs (AMD EPYC).", "VASP, vdW-DF-cx single point, 2 runs (28 atoms): 3.8 min (20 k-points, spin-polarised, light settings) and 4.5 min (60 k-points) on 32 vCPUs.", "The learned potential PET-OMat, finite-difference Hessian to precondition DFT's relaxation (28 atoms): 14 s on 4 vCPUs (AMD EPYC).", "VASP, vdW-DF-cx relaxation (28 atoms, 20 k-points, 5 steps): 11 min on 32 vCPUs (Intel Xeon).", "VASP, vdW-DF-cx single point with band energies (28 atoms, 32 k-points, bands at 55 k-points): 6.9 min on 32 vCPUs (Intel Xeon).", "Together these used 14 vCPU-hours."]}}